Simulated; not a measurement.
{"formula": "Cu2BeSiS4", "space_group": "I-42m", "property": "point defect", "of": {"defect": "Li on Be's site"}, "method": {"name": "r²SCAN supercell at one k-point, searched from several starting structures in PBEsol, corrected for its size, and set against HSE06's band edges", "program": "VASP 6.6.1, with our DFT code for the band edges and the permittivity, and pydefect 0.10.1 for the correction", "known_error": "Twenty-four acceptors' levels were 0.26 eV from measured ones on average, and mostly too deep; formation energies were 0.5 eV off for Schottky and Frenkel pairs, nearly all in halides, and a like calculation of neutral oxygen vacancies was 0.8 eV off."}, "notes": ["Charges from +1 to −1 were calculated, in a supercell of 48 atoms whose images lie 9.5 Å apart. There, at one mean-value k-point, away from Γ, VASP relaxed nine defect structures with PBEsol, and then, with r²SCAN, the best at each charge that the defect held. A relaxation stops, often at its first step in the second functional, once it is predicted to gain under 4 meV more in the first or 8 meV in the second, and that gain is counted. One that runs out of steps may have up to 50 meV left. The size correction (after Kumagai and Oba) uses a static permittivity of 8.3 to 8.8 by axis.", "The remaining notes are on the crystal's structure and ground state.", "r²SCAN puts Cu's and Ag's filled d levels too high, so such a compound's gap is typically 0.6 to 1.1 eV too narrow, and can close."], "caution": "Some of these results are doubtful; see the notes after them.", "structure": {"cell": {"a": 5.005, "c": 10.596}, "sites": [["Cu", "4d", 0, 0.5, 0.25], ["Be", "2a", 0, 0, 0], ["Si", "2b", 0, 0, 0.5], ["S", "8i", 0.2493, 0.2493, 0.1158]], "relaxed_in": "r²SCAN", "starting_structure": "a calculated one, made by putting other elements into a structure from the Materials Project or the Crystallography Open Database and relaxing it with the learned potential PET-OMat"}, "values": {"host_band_gap_eV": 2.71, "stable_charges": [0, -1], "further_charges_may_be_stable": true, "transition_levels": [{"charges": "0/-1", "above_valence_band_eV": null, "below_conduction_band_eV": null}], "formation_energy_with_fermi_level_at_valence_band_top_eV": {"0": null, "-1": 0.97}, "formation_energy_with_fermi_level_in_mid_gap_eV": -0.39, "growth_for_these_energies": {"favours_the_defect": "most", "chemical_potentials_from_elements_at_0_K_eV": {"Li": -2.03, "Be": -1.45}, "in_equilibrium_with": ["the phases into which the crystal would decompose, in its place", "solid BeS from the Materials Project", "solid Cu₄Si from our own calculations", "solid SiS₂ from the Materials Project", "solid Cu₅Si₂S₇ (structure by analogy)", "solid Li₂BeSiS₄ from Alexandria"]}}, "ground_state": {"method": "r²SCAN", "program": "our DFT code", "energy_above_hull_meV_per_atom": 35, "magnetic_order": "none"}, "notes_on_the_results": {"notes": ["Aligned by the mean electrostatic potential, HSE06's valence-band top lies 0.72 eV below r²SCAN's, and its conduction-band bottom 0.12 eV above r²SCAN's, whose gap is 1.88 eV with the supercell's settings. Unless it is said below, a deep level stays put while those edges move, so its depth changes by that edge's shift.", "The level (0/−1) isn't settled: at a charge of 0, the search for a trapped hole found only one that has at most a quarter of its orbital on any one atom, and whose depth this method can't give. Such a carrier can still be a small polaron that one atom shares with its neighbours. By r²SCAN or r²SCAN+rVV10, with the self-interaction taken out, most that we examined had over two thirds of their orbital on seven atoms. It isn't known whether the defect can turn positive.", "At a charge of −1, it has 4 S at 2.35 Å, where Be had 4 S at 2.15 Å.", "These energies put the crystal 20 meV per atom above its competing phases of other formulas, which is within the functional's error, so it is taken as level with them, which narrows the chemical potentials' range or fixes them.", "These further numbers aren't settled. By r²SCAN's own states, at +1, 0 and −1, (0/−1) lies 0.02 eV inside the valence band. A carrier in a wide orbital is counted from its band edge there, and moves with it from r²SCAN to HSE06. The energy of a hole in a wide orbital depends on the cell. At its one k-point, the perfect crystal's highest filled level lies 0.28 eV below the valence-band top. At a charge of 0 the search for a trapped hole found one that is bound by 0.37 eV, but only 18% of it lies on its leading atom. The distortion that traps the hole costs 0.16 eV, so that its light would peak at 2.18 eV.", "These numbers aren't settled, and are only for information. With the Fermi level at the valence-band top, the formation energy came out at 0.82 eV or less at a charge of 0. A bound isn't a run's energy, but that of the next charge with a weakly bound carrier added.", "With the Fermi level at the valence-band top, the formation energy is 1.44 eV at a charge of +1. By these runs that charge is never stable, and in a larger cell the defect may not keep it.", "With the Fermi level less than 1.74 eV below the conduction-band bottom its energy is below zero, so it would form until it had pushed the Fermi level back.", "Only the nearest neighbours are listed, so longer bonds may be left out. HSE06 often makes so wide a gap too narrow, by a few tenths of an eV or, in the widest, by over 2 eV, so levels may lie further from one edge or both than is given, and one just inside the true gap may be missed. The edges' error also passes into the formation energies of charged states, and of those with a shallow or localised carrier.", "The remaining notes are on the crystal's structure and ground state.", "The crystal lies 35 meV per atom above another structure of this formula, one from our own calculations in space group I-4."]}, "run_times": {"this_property": ["Our DFT code, r²SCAN single point (8 atoms, 75 k-points): 7 s on 4 vCPUs (AMD EPYC).", "Our DFT code, HSE06 single point with band energies (8 atoms, 75 k-points, bands at 4 k-points): 46 s on 16 vCPUs (AMD EPYC).", "Our DFT code, r²SCAN single point with band energies (8 atoms, 147 k-points, bands at 4 k-points): 11 s on 4 vCPUs (AMD EPYC).", "Our DFT code, r²SCAN DFPT Γ-point phonons, permittivity and Born charges with their ground state (8 atoms, 128 k-points, further k-points of its own for the field's response): 20 s on 16 vCPUs (AMD EPYC).", "pydefect, finite-size charge corrections, 13 runs: 2 to 3 s each on 4 vCPUs (AMD EPYC), summing to 31 s.", "Its runs, timed or not, include those on the perfect crystal, and any on an element, but not those behind its hull of competing phases."]}}